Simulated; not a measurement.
{"material": "amorphous Ti₅₁Nb₃₅Ta₁₄ oxide", "family": "optical oxide films and glasses", "design": {"base": "Ti", "second": "Ta", "second_percent": 14, "third": "Nb", "third_percent": 35, "fourth": null, "fourth_percent": 0}, "nominal_atomic_percent": {"Nb": 10.79, "O": 69.18, "Ta": 4.31, "Ti": 15.72}, "method": "One cell of this glass, which learned potentials quenched from the melt and DFT then relaxed. One cell's values scatter about the glass's. Springs kept the hot anions from pairing. So fast a quench leaves more disorder than a real glass has, and the composition may really crystallise or unmix. VASP then calculated the cells in r²SCAN+rVV10 at one k-point, without spin. A learned potential proposes how the ions follow a strain or a field, and directions in which it slides are pinned. That can leave one cell's modulus a fifth too high. The moduli are Voigt's averages, an upper bound. Neighbours are counted within 1.32 times the cation's usual distance to its three nearest anions, and their means are over the cations. The mean bond length averages each kind of bond's median. The formation energy is from the elements' crystals and molecules, with no correction. The electrons' responses are plain r²SCAN's. The spectrum is of independent electrons on a finer mesh, with the empty bands raised by HSE06's shift. Tauc's line is fitted where α is 30,000 to 200,000 per cm, and no gap is given where it ends well below the cells' lowest transitions. The index is at 633 nm, from ε∞ in a finite field, with that spectrum's dispersion.", "check_against_measurements": {"summary": "Against measurements on dense films and bulk glasses of oxides and oxynitrides, this method's mean error, and its root-mean-square error in a change, were: density 1% low and 5% (45 cases); Young's modulus 18% low and 21% (29 cases); index 1% high and 3% (34 cases); dielectric constant κ 3% low and 37% (76 cases); Tauc gap 13% low and 23% (31 cases, and 1 with no value). Over amorphous materials of all sorts, they were 1% high and 2% for 50 bond lengths, and 1% high and 13% for 53 coordination numbers. No formation energy or thermal conductivity was compared.", "properties": {"density": {"bar": "met", "least_change_taken_as_resolved": "12%"}, "Young's modulus": {"bar": "missed, with an error in a change of 21% (23% among films), against a bar of 11% and 64% for predicting no change", "least_change_taken_as_resolved": "26%"}, "refractive index": {"bar": "missed, with an error in a change of 4.1% among films, against a bar of 3.5% and 19% for predicting no change", "least_change_taken_as_resolved": "7%"}, "dielectric constant κ": {"bar": "missed, with an error in a change of 37% (45% among films), against a bar of 15% and 90% for predicting no change", "least_change_taken_as_resolved": "57%"}, "Tauc gap": {"bar": "missed, with an error in a change of 23%, against a bar of 9% and 39% for predicting no change", "least_change_taken_as_resolved": "26%"}, "mean bond length": {"bar": "missed, with an error in a change of 2.7% among films, against a bar of 2% and 22% for predicting no change", "least_change_taken_as_resolved": "4%"}, "mean coordination number": {"bar": "missed, with an error in a change of 13% (15% among films), against a bar of 10% and 69% for predicting no change", "least_change_taken_as_resolved": "17%"}}}, "atoms_in_the_cell": {"Nb": 10, "O": 67, "Ta": 4, "Ti": 16}, "density_g_per_cm3": 4.723, "youngs_modulus_gpa": 100.951, "mean_coordination": 5.567, "mean_bond_length_angstrom": 1.946, "formation_energy_ev_per_atom": -3.099, "static_dielectric_constant": 25.807, "refractive_index": 2.295, "tauc_gap_ev": 4.176, "bulk_modulus_gpa": 78.917, "shear_modulus_gpa": 39.226, "electronic_dielectric_constant": 4.98, "hse06_gap_between_levels_at_gamma_ev": 4.234, "failures": [], "structure_from_the_learned_potential": {"cubic_cell_side_angstrom": 10.703, "positions_angstrom": {"Nb": [[5.35, 1.434, 2.118], [2.32, 0.59, 2.903], [7.936, 7.481, 4.868], [7.846, 4.277, 6.193], [1.236, 4.778, 0.63], [5.71, 10.075, 6.645], [7.477, 4.076, 0.272], [5.741, 6.279, 2.085], [0.841, 9.703, 0.16], [7.507, 7.255, 8.974]], "O": [[0.958, 2.654, 0.779], [9.022, 3.408, 1.567], [4.423, 8.642, 9.836], [8.182, 5.43, 9.744], [6.3, 6.519, 4.063], [1.009, 7.531, 3.038], [7.483, 5.321, 1.91], [8.928, 0.712, 1.55], [5.901, 4.632, 5.691], [6.385, 2.722, 1.34], [1.488, 8.616, 9.373], [1.922, 10.18, 4.317], [5.906, 8.153, 2.131], [6.245, 3.519, 9.482], [10.553, 0.467, 10.092], [4.078, 10.447, 2.757], [5.509, 0.162, 0.607], [3.003, 4.108, 10.445], [2.097, 0.675, 6.707], [8.235, 3.824, 4.482], [5.458, 2.155, 3.962], [10.664, 4.415, 9.938], [9.371, 7.328, 8.505], [1.994, 4.852, 2.414], [3.716, 3.844, 5.119], [4.421, 3.681, 7.86], [3.513, 6.38, 9.042], [7.34, 8.048, 10.474], [1.538, 2.375, 8.869], [8.527, 2.579, 10.021], [2.62, 0.216, 10.33], [4.942, 1.323, 6.653], [6.587, 10.695, 3.025], [4.375, 6.882, 6.363], [6.509, 8.922, 5.037], [9.359, 4.309, 7.312], [9.145, 6.375, 3.822], [3.879, 7.828, 3.797], [10.692, 4.091, 3.83], [1.568, 6.442, 0.078], [6.9, 2.794, 6.894], [10.233, 9.675, 7.688], [5.877, 6.133, 8.58], [2.497, 5.859, 4.642], [0.734, 6.224, 7.872], [7.523, 0.101, 6.694], [4.242, 1.816, 9.567], [10.092, 1.516, 6.779], [4.04, 9.381, 7.475], [4.485, 5.276, 3.067], [10.252, 5.687, 1.651], [2.036, 2.208, 3.798], [1.291, 3.573, 6.154], [1.645, 8.448, 6.5], [8.646, 8.604, 3.02], [0.892, 0.212, 1.808], [3.56, 1.881, 1.642], [9.099, 8.628, 5.713], [3.842, 6.769, 1.297], [7.82, 6.257, 6.31], [2.343, 8.868, 1.112], [5.673, 5.21, 0.345], [5.9, 0.252, 8.621], [6.397, 8.443, 7.736], [10.271, 8.553, 0.845], [4.438, 10.084, 5.19], [9.294, 0.257, 4.412]], "Ta": [[1.8, 4.025, 4.399], [9.839, 1.897, 0.427], [4.569, 4.762, 9.379], [9.294, 10.552, 6.308]], "Ti": [[5.636, 2.124, 8.332], [0.513, 8.087, 7.871], [10.089, 7.396, 2.345], [5.188, 9.145, 3.541], [4.549, 10.542, 9.907], [4.604, 5.724, 4.934], [2.66, 6.719, 2.958], [10.005, 5.441, 8.597], [5.165, 2.852, 5.563], [2.525, 2.065, 10.335], [9.198, 4.614, 2.995], [2.68, 9.84, 6.006], [8.381, 10.411, 2.958], [3.042, 7.684, 10.639], [4.621, 7.547, 7.982], [1.063, 2.081, 7.156]]}}, "structure_relaxed_by_dft": {"cubic_cell_side_angstrom": 10.707, "positions_angstrom": {"Nb": [[5.355, 1.443, 2.149], [2.324, 0.602, 2.896], [7.942, 7.472, 4.885], [7.839, 4.269, 6.19], [1.134, 4.783, 0.679], [5.744, 10.072, 6.655], [7.464, 4.071, 0.265], [5.748, 6.291, 2.075], [0.865, 9.72, 0.152], [7.506, 7.233, 8.96]], "O": [[0.966, 2.667, 0.786], [9.053, 3.424, 1.545], [4.412, 8.622, 9.838], [8.165, 5.388, 9.726], [6.316, 6.561, 4.065], [0.984, 7.554, 3.053], [7.494, 5.33, 1.903], [8.912, 0.71, 1.533], [5.915, 4.632, 5.648], [6.407, 2.72, 1.378], [1.482, 8.606, 9.368], [1.941, 10.222, 4.337], [5.91, 8.17, 2.129], [6.195, 3.478, 9.528], [10.57, 0.471, 10.085], [4.075, 10.441, 2.765], [5.501, 0.167, 0.614], [3.018, 4.07, 10.44], [2.127, 0.719, 6.716], [8.218, 3.79, 4.469], [5.383, 2.163, 3.988], [10.635, 4.376, 9.931], [9.394, 7.307, 8.533], [2.019, 4.872, 2.418], [3.696, 3.881, 5.156], [4.431, 3.68, 7.849], [3.496, 6.382, 9.022], [7.325, 7.972, 10.49], [1.52, 2.372, 8.877], [8.486, 2.55, 10.023], [2.62, 0.201, 10.372], [4.988, 1.305, 6.657], [6.581, 0.008, 3.052], [4.41, 6.908, 6.354], [6.533, 8.942, 5.058], [9.365, 4.317, 7.29], [9.142, 6.371, 3.819], [3.9, 7.815, 3.786], [10.699, 4.112, 3.8], [1.576, 6.39, 0.042], [6.907, 2.822, 6.946], [10.241, 9.675, 7.691], [5.867, 6.13, 8.597], [2.513, 5.891, 4.625], [0.743, 6.213, 7.84], [7.547, 0.119, 6.678], [4.211, 1.761, 9.514], [10.096, 1.531, 6.789], [4.051, 9.41, 7.496], [4.529, 5.259, 3.07], [10.256, 5.704, 1.638], [2.057, 2.233, 3.788], [1.265, 3.606, 6.145], [1.664, 8.47, 6.503], [8.641, 8.615, 3.017], [0.884, 0.205, 1.811], [3.567, 1.877, 1.634], [9.128, 8.639, 5.691], [3.845, 6.757, 1.298], [7.809, 6.265, 6.339], [2.33, 8.815, 1.122], [5.674, 5.199, 0.35], [5.939, 0.238, 8.643], [6.403, 8.447, 7.739], [10.291, 8.558, 0.846], [4.449, 10.076, 5.197], [9.322, 0.264, 4.393]], "Ta": [[1.814, 4.046, 4.385], [9.83, 1.901, 0.414], [4.547, 4.746, 9.388], [9.321, 10.563, 6.294]], "Ti": [[5.649, 2.084, 8.351], [0.517, 8.083, 7.853], [10.081, 7.431, 2.34], [5.213, 9.168, 3.551], [4.549, 10.533, 9.923], [4.599, 5.756, 4.919], [2.653, 6.762, 2.941], [10.026, 5.434, 8.582], [5.137, 2.879, 5.599], [2.519, 2.086, 10.348], [9.168, 4.602, 3.019], [2.698, 9.874, 6.027], [8.384, 10.423, 2.956], [3.037, 7.652, 10.628], [4.611, 7.553, 7.996], [1.061, 2.115, 7.154]]}}, "run_times": ["melt and quench on the learned potential PET-MAD-S 1.6, 6 runs (97 to 104 atoms): 7,587 to 10,010 s each on 4 vCPUs (AMD EPYC).", "r²SCAN+rVV10 relaxation in VASP, 6 runs (97 to 104 atoms): 351 to 4,065 s each on 16 vCPUs (AMD EPYC, Intel Xeon).", "r²SCAN response to a field in VASP, 4 runs (97 to 104 atoms): 2,014 to 4,780 s each on 16 vCPUs (AMD EPYC, Intel Xeon).", "r²SCAN+rVV10 force constants in VASP, 4 runs (97 to 104 atoms): 649 to 964 s each on 16 vCPUs (AMD EPYC, Intel Xeon).", "r²SCAN+rVV10 elastic constants in VASP, 5 runs (97 to 104 atoms): 1,034 to 1,301 s each on 16 vCPUs (AMD EPYC, Intel Xeon).", "HSE06 levels in VASP, 4 runs (97 to 104 atoms): 209 to 343 s each on 16 vCPUs (AMD EPYC, Intel Xeon).", "r²SCAN optical spectrum in VASP, 4 runs (97 to 104 atoms): 534 to 812 s each on 16 vCPUs (AMD EPYC, Intel Xeon).", "r²SCAN+rVV10 elastic constants in VASP, with no result: 1,729 s on 16 vCPUs (AMD EPYC)."]}